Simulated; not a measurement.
{"formula": "Zn7P10", "space_group": "Fdd2", "property": "point defect", "of": {"defect": "Ge on P's site", "site": ["P", "16b", 0.0497, 0.3696, 0.5967]}, "method": {"name": "DD-RSH-CAM supercell at one k-point, with the atoms held where r²SCAN left them after a search in PBEsol, and corrected for its size", "program": "VASP 6.6.1, with our DFT code for the band gap and the permittivities, and pydefect 0.10.1 for the correction", "known_error": "Four deep acceptors' levels were 0.4 to 1.2 eV deeper than measured."}, "notes": ["Charges from +1 to −1 were calculated, in a supercell of 102 atoms whose images lie 12.6 Å apart. There, at one mean-value k-point, away from Γ, VASP relaxed eleven defect structures with PBEsol, and then, with r²SCAN, the best at each charge that the defect held. A relaxation stops, often at its first step in the second functional, once it is predicted to gain under 4 meV more in the first or 8 meV in the second, and that gain is counted. One that runs out of steps may have up to 50 meV left. The size correction (after Kumagai and Oba) uses a static permittivity of 18 to 20 by axis. Of three sites it is on the one that is lowest at a charge of −1, by 0.15 and 0.54 eV in PBEsol. Its other charges were started only there, and on another site its levels may differ. Of the five sites that P has, only three were calculated.", "VASP then ran DD-RSH-CAM on four of the defect's structures and on the perfect cell, with the atoms held. Those are the states that were stable in r²SCAN or might become so, and the hybrid hasn't tested any other charge. The valence-band top is the perfect cell's highest level, moved by r²SCAN's step from its k-point to the true top, and the gap of 2.1 eV is DD-RSH-CAM's by our DFT code. DD-RSH-CAM's share of exact exchange falls from 100% at short range to 8% at long range, which is the inverse of the crystal's electronic permittivity, and is half way between at 0.4 Å.", "Only the nearest neighbours are listed, so longer bonds may be left out.", "The remaining notes are on the crystal's structure and ground state.", "The gap in r²SCAN is typically 20 to 30% too narrow, by our tests."], "caution": "Some of these results are doubtful; see the notes after them.", "structure": {"cell": {"a": 21.507, "b": 26.074, "c": 4.36}, "sites": [["Zn", "8a", 0, 0, 0], ["Zn", "16b", 0.0002, 0.2019, 0.4709], ["Zn", "16b", 0.1117, 0.2896, 0.6666], ["Zn", "16b", 0.1204, 0.4226, 0.2698], ["P", "16b", 0.036, 0.1376, 0.821], ["P", "16b", 0.0416, 0.0611, 0.6375], ["P", "16b", 0.0439, 0.4402, 0.8615], ["P", "16b", 0.0497, 0.3696, 0.5967], ["P", "16b", 0.0798, 0.2482, 0.2149]], "relaxed_in": "r²SCAN", "starting_structure": "a calculated one from the Materials Cloud three-dimensional crystals database, as copied in the data set Massive Atomic Diversity"}, "values": {"host_band_gap_eV": 2.07, "stable_charges": [1, 0, -1], "transition_levels": [{"charges": "+1/0", "above_valence_band_eV": 0.42, "below_conduction_band_eV": 1.65}, {"charges": "0/-1", "above_valence_band_eV": 0.53, "below_conduction_band_eV": 1.54}]}, "ground_state": {"method": "r²SCAN", "program": "our DFT code", "energy_above_hull_meV_per_atom": 71, "magnetic_order": "none"}, "notes_on_the_results": {"notes": ["As the Fermi level rises through the gap, the defect's charge goes from +1 to 0, then −1. (+1/0) lies 0.42 eV above the valence-band top and 1.65 eV below the conduction-band bottom. (0/−1) lies 0.53 eV above the valence-band top and 1.54 eV below the conduction-band bottom.", "Counting from the valence-band top, the study from r²SCAN's energies, in HSE06's gap of 2.1 eV, has (+1/0) at 0.50 eV; (0/−1) at 0.59 eV. That puts (+1/0) 1.61 eV and (0/−1) 1.52 eV below HSE06's conduction-band bottom.", "At a charge of −1, it has 2 P at 2.32 Å and 3 Zn at 2.47 to 2.65 Å, where P had 2 P at 2.18 to 2.21 Å and 3 Zn at 2.49 to 2.70 Å. At a charge of 0, with one unpaired electron and 35% of the atoms' spin on one Ge, it has 2 P at 2.33 Å and 3 Zn at 2.48 to 2.72 Å, where P had 2 P at 2.18 to 2.21 Å and 3 Zn at 2.49 to 2.70 Å. At a charge of +1, it has 2 P at 2.30 to 2.33 Å and 2 Zn at 2.53 to 2.58 Å, where P had 2 P at 2.18 to 2.21 Å and 3 Zn at 2.49 to 2.70 Å (of which 1 Zn is now 3.61 Å away), and lies 0.6 Å off the site.", "The charge 0 is stable by only 0.06 eV, which is within this method's error, so it may not be stable at all."]}, "run_times": {"this_property": ["Our DFT code, r²SCAN DFPT permittivity and Born charges with their ground state (34 atoms, 36 k-points, 243-point k-mesh for the density and further k-points of its own for the field's response): 4.0 min on 16 vCPUs (AMD EPYC).", "Our DFT code, RPA@r²SCAN dielectric matrix at one q-point with its ground state (34 atoms, 3 k-points, 2,550 empty bands, 100 eV screening cutoff): 7.3 min on 16 vCPUs (AMD EPYC).", "Our DFT code, DD-RSH-CAM single point (34 atoms, 24 k-points): 2.6 min on 32 vCPUs (AMD EPYC).", "Our DFT code, DD-RSH-CAM's screened stand-in single point with band energies (34 atoms, 24 k-points, bands at 4 k-points): 5.3 min on 32 vCPUs (AMD EPYC).", "Our DFT code, r²SCAN single point (34 atoms, 24 k-points): 27 s on 4 vCPUs (AMD EPYC).", "Our DFT code, HSE06 single point with band energies (34 atoms, 24 k-points, bands at 4 k-points): 5.6 min on 32 vCPUs (AMD EPYC).", "Our DFT code, r²SCAN single point with band energies (34 atoms, 40 k-points, bands at 4 k-points): 17 s on 16 vCPUs (AMD EPYC).", "Our DFT code, r²SCAN DFPT Γ-point phonons, permittivity and Born charges with their ground state (34 atoms, 36 k-points, 243-point k-mesh for the density and further k-points of its own for the field's response): 6.6 min on 16 vCPUs (AMD EPYC).", "pydefect, finite-size charge corrections, 15 runs: 2 to 3 s each on 4 vCPUs (AMD EPYC), summing to 37 s.", "Its runs, timed or not, include those on the perfect crystal, and the semilocal search for the defect's structures."]}}